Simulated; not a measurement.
{"formula": "ZnGaAlTe2Se2", "space_group": "C2", "property": "band gap", "method": {"name": "HSE06, without phonons or spin–orbit coupling, but for the values that name the coupling", "program": "dft", "known_error": "In our tests on 150 semiconductors to which it gave 1 to 4 eV, HSE06 missed the measured gap by 0.3 eV on average, and was up to about 1 eV too narrow in ionic ones."}, "notes": ["The change that spin–orbit coupling makes to the gap is from HSE06 made self-consistent with it.", "In our tests on 16 gaps under 4 eV, HSE06 with the coupling was 0.2 eV narrower than measured on average, and it can be 1 eV narrower in an ionic crystal."], "values": {"band_gap_eV": 2.26, "gap_type": "direct", "valence_top_at": "Γ", "conduction_bottom_at": "Γ", "least_direct_gap_eV": 2.26, "band_gap_with_spin_orbit_eV": 2.1, "least_direct_gap_with_spin_orbit_eV": 2.1}, "structure": {"cell": {"a": 8.072, "b": 11.269, "c": 5.787, "beta": 133.89}, "sites": [["Zn", "2a", 0, 0, 0], ["Ga", "2b", 0, 0.7364, 0.5], ["Al", "2a", 0, 0.5026, 0], ["Te", "4c", 0.2268, 0.3609, 0.4956], ["Se", "4c", 0.2466, 0.6253, 0.0019]], "relaxed_in": "r²SCAN+rVV10", "starting_structure": "a calculated one from the Open Quantum Materials Database"}, "ground_state": {"method": "r²SCAN+rVV10", "program": "dft", "energy_above_hull_meV_per_atom": 49, "band_gap_eV": 1.86, "band_gap_with_spin_orbit_eV": 1.72, "magnetic_order": "none"}, "run_times": {"this_property": ["HSE06 single point with band energies (7 atoms, 48 k-points, bands at 2 k-points): 19 s on 16 vCPUs (AMD EPYC).", "HSE06 single point (7 atoms, 16 k-points): 9 s on 16 vCPUs (AMD EPYC).", "HSE06+SOC single point (7 atoms, 16 k-points): 41 s on 16 vCPUs (AMD EPYC).", "Together these used 18 vCPU-minutes."]}}